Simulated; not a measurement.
{"formula": "K2CrCl4", "space_group": "P4/mmm", "property": "band gap", "method": {"name": "HSE06, without phonons or spin–orbit coupling", "program": "dft", "known_error": "In our tests on 44 magnetic insulators of 3d metals, HSE06 missed the measured gap, mostly an edge of absorption, by 0.7 eV on average, and was usually too wide."}, "notes": ["Whether the gap is direct is judged in the zone of the magnetic cell, which is twice as large as the crystal's primitive cell and folds its bands.", "Excitations within a partly filled d shell can absorb light far below this gap.", "The remaining notes are on the crystal's structure and ground state.", "r²SCAN+U+rVV10 can choose the wrong magnetic order, or give one to a crystal that really has none."], "values": {"band_gap_eV": 4.74, "gap_type": "direct", "least_direct_gap_eV": 4.74, "sizes_of_the_largest_moments_within_atomic_spheres_μB": {"Cr": 3.37}}, "structure": {"cell": {"a": 7.145, "c": 3.955}, "sites": [["K", "2e", 0, 0.5, 0.5], ["Cr", "1a", 0, 0, 0], ["Cl", "4j", 0.2327, 0.2327, 0]], "relaxed_in": "r²SCAN+U+rVV10 (U = 1 eV on Cr)", "starting_structure": "a calculated one, made by putting other elements into a structure from the Materials Project or the Crystallography Open Database and relaxing it with the learned potential PET-OMat"}, "ground_state": {"method": "r²SCAN+U+rVV10", "program": "dft", "energy_above_hull_meV_per_atom": 30, "band_gap_eV": 3.16, "magnetic_order": "antiferromagnetic"}, "notes_on_the_results": {"notes": ["The remaining notes are on the crystal's structure and ground state.", "Another structure of this formula, one built by analogy with a form of Rb₂CrCl₄, in space group Cmce, lies 19 meV per atom below the crystal."]}, "run_times": {"this_property": ["HSE06 single point with band energies (14 atoms, 3×3×3 k-mesh, bands at 4 k-points, spin-polarised): 34 s on 16 vCPUs (Intel Xeon)."]}}